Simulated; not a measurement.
{"material": "amorphous Hf₄₀Ba₃₄La₂₆ oxide", "nominal_atomic_percent": {"Ba": 13.44, "Hf": 15.81, "La": 10.28, "O": 60.47}, "how_its_cells_were_made": "The learned potential PET-MAD-S 1.6 cooled 6 melts of about 98 atoms (starting temperature 4500 K) at 98 to 99 K/ps, with its pressure corrected to DFT's, to 45% of their starting temperature, and then to 300 K in a few ps. VASP, in r²SCAN+rVV10 without spin, then relaxed each glass's atoms and volume at 0 K. Springs kept the hot anions from pairing. So fast a quench leaves more disorder than a real glass has, and the composition may really crystallise or unmix.", "cell": "Number 4 of 6. One cell's values scatter about the glass's.", "atoms_in_the_cell": {"Ba": 13, "Hf": 16, "La": 10, "O": 60}, "structure": {"method": "A learned potential's quench, last relaxed in r²SCAN+rVV10 by our DFT code.", "cubic_cell_side_angstrom": 11.815, "positions_angstrom": {"Ba": [[6.81, 2.52, 9.9], [2.61, 2.5, 0.63], [10.14, 4.99, 6.34], [1.51, 6.72, 5.79], [2.86, 3.4, 4.49], [8.4, 7.03, 3.7], [9.41, 2.52, 0.83], [11.28, 8.84, 2.58], [2.15, 11.6, 8.65], [6.19, 8.27, 11.49], [5.75, 5.47, 7.17], [4.91, 9.43, 8.03], [0.07, 1.82, 5.97]], "Hf": [[10.99, 8.36, 9.64], [10.76, 10.15, 5.98], [5.96, 1.42, 2.29], [3.85, 5.5, 10.62], [4.69, 7.46, 4.53], [3.74, 3.02, 8.55], [11.31, 11.44, 11.22], [8.72, 2.5, 3.87], [2.84, 6.7, 2.1], [0.16, 0.4, 2.61], [8.69, 8.01, 7.39], [1.16, 5.12, 9.0], [11.29, 4.72, 3.18], [0.36, 5.81, 0.28], [5.1, 11.77, 11.25], [8.06, 1.31, 6.63]], "La": [[1.89, 10.52, 4.87], [4.84, 0.94, 5.95], [8.98, 5.93, 11.25], [8.57, 11.02, 8.99], [4.13, 10.24, 2.4], [2.48, 8.59, 11.13], [7.56, 10.57, 4.26], [5.86, 4.9, 2.34], [8.28, 10.96, 0.81], [10.65, 2.61, 9.52]], "O": [[11.12, 11.11, 4.17], [1.32, 4.98, 1.96], [10.5, 5.06, 1.21], [4.21, 0.56, 1.17], [0.53, 4.22, 4.8], [3.6, 10.88, 6.39], [1.91, 6.27, 10.71], [2.61, 3.84, 10.15], [9.36, 7.17, 9.17], [2.92, 8.19, 3.67], [5.36, 0.03, 3.69], [7.25, 6.25, 0.94], [3.67, 5.73, 3.67], [3.87, 10.35, 10.49], [3.99, 5.38, 0.78], [9.21, 11.6, 6.25], [0.61, 9.8, 10.33], [9.58, 0.64, 10.93], [1.26, 7.51, 1.19], [10.68, 11.04, 1.33], [6.76, 11.06, 10.29], [7.33, 3.1, 2.44], [5.89, 10.39, 0.93], [8.06, 6.34, 6.62], [8.04, 0.62, 2.74], [8.45, 9.42, 2.53], [0.41, 6.96, 8.51], [8.86, 3.85, 10.54], [11.12, 6.5, 3.87], [2.84, 4.86, 7.82], [5.2, 4.46, 9.62], [0.4, 1.13, 0.67], [10.3, 9.34, 7.91], [9.34, 4.42, 3.79], [9.06, 8.89, 5.54], [4.25, 1.45, 9.96], [11.8, 3.9, 7.93], [0.17, 0.79, 9.7], [11.78, 4.49, 10.61], [9.4, 2.63, 5.81], [1.57, 10.67, 2.45], [10.64, 2.11, 3.12], [6.15, 6.08, 4.36], [10.98, 7.28, 11.37], [7.05, 1.84, 4.95], [3.97, 8.09, 1.15], [2.8, 1.93, 7.18], [8.72, 1.68, 8.45], [0.49, 11.21, 6.7], [9.82, 9.84, 10.63], [5.74, 9.04, 4.03], [7.3, 8.99, 8.21], [6.62, 1.27, 0.36], [4.63, 2.88, 2.64], [5.41, 2.85, 7.41], [6.56, 11.81, 7.1], [4.33, 7.34, 10.01], [0.32, 8.85, 5.32], [1.56, 1.16, 3.92], [4.22, 7.45, 6.39]]}}, "density": {"method": "The volume that VASP's r²SCAN+rVV10 gave after the learned potential's quench.", "known_error": "It was 4% from the measured density (root mean square) in 45 oxide glasses and dense films.", "g_per_cm3": 7.04}, "thermal_conductivity": {"method": "Calculated by the harmonic theory of Allen and Feldman, in r²SCAN+rVV10 without spin, by our plane-wave PAW DFT code. That relaxed the cell's atoms again at its volume, to 0.003 eV/Å, and found its force constants by perturbation theory, at 500 eV and Γ. They were interpolated to 4×4×4 wavevectors, with the long-ranged forces of the Born charges. A mode's diffusivity sums its couplings to the others by the heat flux, and we gave that sum's delta function a Gaussian's standard deviation of 0.84 meV, which is four spacings of the lower half of the modes. The modes have Bose–Einstein statistics, and the structure is frozen at every temperature. Anharmonicity, the long free paths of sound waves, any electrons' heat and a film's interfaces are left out.", "known_error": "It usually reads low, and it failed its check on films. For about 55 bulk oxide glasses at room temperature, it gave a median 0.8 of the measured value, and 0.65 to 1.1 for eight in ten. About a quarter of those were measured as diffusivities, which we multiplied by our own heat capacities. For 19 oxide and nitride films the median was 0.8 too, but that range was 0.5 to 1.6, and it predicted the changes between one laboratory's films no better than assuming none. In–Zn and In–Ga–Zn oxides read 0.45 to 0.75, and no oxide of Hf or Zr could be checked. Other temperatures are nearly unchecked, and the cold values can be much lower still, as Si₃N₄'s was at 100 K.", "at_300_k_w_per_m_k": 0.624, "along_x_y_and_z_at_300_k_w_per_m_k": [0.641, 0.64, 0.592], "by_temperature_w_per_m_k": {"100 K": 0.372, "150 K": 0.474, "200 K": 0.544, "250 K": 0.592, "300 K": 0.624, "400 K": 0.663, "500 K": 0.683, "600 K": 0.696}}, "dielectric_response": {"method": "Perturbation theory in r²SCAN+rVV10 by our DFT code, on a shifted 2×2×2 mesh, with the ions' part from the harmonic modes at Γ. One soft mode can dominate that part in a cell.", "known_error": "These weren't themselves checked against measurements. In 356 oxide cells both constants were a median 2% above those of a method in VASP, whose static constant erred by about 25% against measured oxides. That one was 1.6 to 1.8 times too high for five of nine films with much La or Zr, and only 0.4 to 0.6 of the four highest measured constants, those of Nb₂O₅, SrTa₂O₆, LaLuO₃ and a bismuth borate.", "electronic_dielectric_constant": 3.92, "static_dielectric_constant": 18.0, "mean_born_charges_e": {"Ba": 2.77, "Hf": 4.51, "La": 4.02, "O": -2.47}}, "run_times": ["r²SCAN+rVV10 relaxation, perturbation theory with a field and Allen–Feldman sums in our DFT code (99 atoms): 898 s on 16 vCPUs (AMD EPYC)."]}